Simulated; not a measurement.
{"formula": "CoIr2Al3", "space_group": "P4/mmm", "property": "relaxed structure and formation energy", "method": {"name": "r²SCAN", "program": "our DFT code", "known_error": "On magnetic metals in our tests, it missed measured formation enthalpies by 0.08 eV per atom and volumes by 2% on average. Its competing phases and elements may have used any of our builds. Put on one zero, their energies agreed within 0.13 meV per atom in nine of ten, but about one magnetic run in fifty ended in another state."}, "notes": ["A learned potential took the relaxation's first steps, and DFT finished it. No distortion of lower symmetry was looked for, except any that an order of spins or orbitals brings, so the crystal may be unstable against one.", "The values with spin–orbit coupling rest on a further run, with no atom moved and the spins started along c. All the others leave it out. In our tests on six compounds, our DFT code and VASP differed by 0.01 eV per atom on average in the coupling's effect on the formation energy.", "The hull is built from a list of measured and predicted phases of these elements, in the same method. Most of those were relaxed by a learned potential and then loosely by DFT, which in a few left the potential's cell as it was.", "In our tests the cohesive energies of 22 transition metals missed by 0.4 eV per atom on average, and a compound carries its elements' errors in proportion.", "The states at the Fermi level are averaged over about 0.1 eV.", "A label such as Al1 counts that element's sites, in the structure's order.", "The formation energy is relative to ferromagnetic fcc Co (lower in r²SCAN than its usual form), fcc Ir and fcc Al.", "Our list of phases has no other structure of this formula, so none was compared.", "r²SCAN puts the magnetic metals Cr, Fe and Co too low in energy beside many of their compounds, so one that has been made can seem unstable, most of all where that element is among its competing phases. In our tests, the formation energies of CoSb, Co₂P, Zr₂Co, HfCo₂, FeGe, FeSi and Cr₃Si lay about 0.1 to 0.2 eV per atom above measured ones, but those of Pt's alloys with Cr or Fe (CrPt₃, FePt, FePt₃ and Fe₃Pt) lay about as far below.", "r²SCAN can give a metal moments that are too large, or that the real one lacks, and can choose the wrong order."], "caution": "Some of these results are doubtful; see the notes after them.", "values": {"formation_energy_eV_per_atom": -0.885, "energy_above_hull_meV_per_atom": 8, "cohesive_energy_eV_per_atom": 5.84, "band_gap_eV": 0.0, "states_at_fermi_level_per_eV_per_atom": 0.16, "unenhanced_sommerfeld_coefficient_mJ_per_K2_per_mol_of_atoms": 0.38, "density_g_per_cm3": 11.36, "volume_Å3_per_atom": 12.77, "magnetic_order": "antiferromagnetic", "kind_of_order_is_decided_in_this_method": false, "net_moment_μB_per_formula_unit": 0.0, "formation_energy_with_spin_orbit_eV_per_atom": -0.867, "band_gap_with_spin_orbit_eV": 0.0, "states_at_fermi_level_with_spin_orbit_per_eV_per_atom": 0.16, "dimensions_of_bonding": 3, "is_polar": false, "nearest_neighbours_Å": {"Co–Al": 2.48, "Ir–Al": 2.58}, "neighbours": {"Co": "8 Al at 2.48 Å and 2 Ir at 2.88 Å", "Ir": "8 Al (4 at 2.58 and 4 at 2.59 Å), 1 Co at 2.88 Å and 5 Ir (4 at 2.95 and 1 at 3.03 Å)", "Al1": "8 Ir at 2.58 Å and 6 Al (4 at 2.95 and 2 at 3.05 Å)", "Al2": "4 Co at 2.48 Å, 4 Ir at 2.59 Å and 6 Al (1 at 2.69, 4 at 2.95 and 1 at 3.05 Å)"}, "shortest_distances_of_other_pairs_Å": {"Co–Co": 2.95}, "lowest_mixture_of_other_formulas": [{"formula": "CoIr5Al6", "space_group": "Cmmm", "share_of_atoms": 0.5, "formation_energy_eV_per_atom": -0.97, "structure_is_from": "Alexandria"}, {"formula": "CoIrAl2", "space_group": "Fm-3m", "share_of_atoms": 0.5, "formation_energy_eV_per_atom": -0.816, "structure_is_from": "the Materials Project"}], "energy_above_that_mixture_meV_per_atom": 8}, "structure": {"cell": {"a": 2.954, "c": 8.781}, "sites": [["Co", "1a", 0, 0, 0], ["Ir", "2g", 0, 0, 0.3275], ["Al", "1d", 0.5, 0.5, 0.5], ["Al", "2h", 0.5, 0.5, 0.1529]], "relaxed_in": "r²SCAN", "before_relaxation": {"source": "a calculated one from the Open Quantum Materials Database", "space_group": "P4/mmm", "cell": {"a": 2.973, "c": 8.844}, "sites": [["Co", "1a", 0, 0, 0], ["Ir", "2g", 0, 0, 0.3273], ["Al", "1d", 0.5, 0.5, 0.5], ["Al", "2h", 0.5, 0.5, 0.1532]]}}, "notes_on_the_results": {"notes": ["The relaxed crystal is itself among the listed phases, one from OQMD.", "The magnetic order is undecided, since the lowest states are too close to rank with confidence.", "Its electrons could fill whole bands, but these overlap the next by at least 1.81 eV."]}, "run_times": {"relaxation_and_ground_state": ["The learned potential PET-OMat, first guess at the structure, which DFT may not use (6 atoms): 12 s on 4 vCPUs (Intel Xeon).", "Our DFT code, r²SCAN single point, 11 runs: from 8 s (6 atoms, 588 k-points, light settings) to 25 s (12 atoms, 294 k-points, spin-polarised, light settings) on 4 vCPUs (AMD EPYC), summing to 2.6 min.", "Our DFT code, r²SCAN single point, 9 runs (spin-polarised): from 8 s (12 atoms, 400 k-points, light settings) to 24 s (24 atoms, 256 k-points, light settings) on 16 vCPUs (AMD EPYC), summing to 2.3 min.", "Our DFT code, r²SCAN relaxation, 4 runs (spin-polarised): from 8 s (6 atoms, 486 k-points, 5 steps) to 15 s (12 atoms, 576 k-points, 4 steps) on 16 vCPUs (AMD EPYC), summing to 52 s.", "Our DFT code, r²SCAN single point (12 atoms, 400 k-points, spin-polarised, light settings): 31 s on 4 vCPUs (AMD EPYC).", "Our DFT code, r²SCAN single point with band energies (24 atoms, 288 k-points, bands at 119 k-points, spin-polarised): 39 s on 16 vCPUs (AMD EPYC).", "Our DFT code, r²SCAN single point with density of states (24 atoms, 98 k-points, 784-point k-mesh for the density of states, spin-polarised): 27 s on 16 vCPUs (AMD EPYC).", "Our DFT code, r²SCAN+SOC single point with density of states (24 atoms, 98 k-points, 784-point k-mesh for the density of states): 1.9 min on 16 vCPUs (AMD EPYC).", "Together these used 1.8 vCPU-hours."]}}